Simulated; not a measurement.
{"material": "La₂Sn₅ on Ga₂AsSb(001)", "family": "metallic compounds on III–V and II–VI semiconductors", "design": {"semiconductor": "Ga2AsSb", "face": "(001)", "contact": "La2Sn5"}, "name": "La₂Sn₅ on Ga₂AsSb(001)", "semiconductor": "Ga2AsSb", "semiconductor_face": "(001)", "contact": "La2Sn5", "contact_structure": "relaxed from COD 1563209", "contact_space_group": "Cmmm", "spin": "none, so any magnetic order is left out", "terminating_element": null, "segregated_element": null, "method": "Periodic cells of alternating semiconductor and contact, each with two interfaces and its own orientation of the contact, which takes the strain. The learned potential PET-MAD chose each cell's endings and arrangement. Our DFT code then relaxed all but the semiconductor's middle in r²SCAN (PAW, 480 eV). A barrier joins r²SCAN's Fermi level to the bulk's HSE06 band edges through the electrostatic potential in that middle, with spin–orbit coupling in the valence edge. It and the interface energy are means of the cell's two interfaces. The interface energy is against the bulk semiconductor and the strained contact, whose strain energy is the learned potential's, at the chemical potentials given, which are in the middle of any range that is left free, and against the pure element for any added atoms. That with no reservoir has each cell at the potentials that favour it least, of those that the two crystals allow with the difference between the two mixed elements held as given. A relaxation has settled once its forces are under 0.12 eV/Å and the next step promises under 0.03 eV, or once they are under 0.35 eV/Å and two steps have gained under 0.03 eV.", "check_against_measurements": {"summary": "This method failed its comparison with measurements on such contacts. Against 47 published barriers of cleanly laid contacts on III–V crystals, nearly all pure metals and two on an antimony-covered face, it was 0.30 eV off (root mean square), and 0.19 eV too low on average. The difference between two contacts on one crystal was 0.22 eV off, which is worse than the 0.17 eV of predicting none, though the difference between two semiconductors under one metal did beat that. These compounds, the ordered alloys and interface energies are unchecked. So these values are this method's, and aren't known to be a real contact's.", "properties": {}}, "notes": ["arsenic's chemical potential is against its layers as r²SCAN relaxed them, which lie much further apart than in grey arsenic", "every interface is clean and at 0 K; the search lets the outer 3 to 4 Å of each crystal mix, which for a reactive metal can take up most or all of the contact, as that may be only 11 Å thick", "the search is short and can miss the lowest arrangement, and the barriers have no image lowering or band bending", "the k-mesh is shifted to leave out the zone's centre, so states at a band's very edge aren't sampled; a negative barrier means that the Fermi level lies in the band, and its size is rough", "VASP supplied the band edges' small steps from the k-mesh to the true extrema, and the spin–orbit shift", "the two mixed elements' chemical potentials differ as the energies of formation of GaAs and GaSb do, or as nearly as the contact allows", "Ga₂AsSb is an ordered crystal, which stands for the alloy with equal parts", "a parent compound's calculated gap is 0.2 to 0.4 eV too narrow, so this crystal's is probably narrower than the real alloy's"], "caution": "Some of these results are doubtful; see the notes after them.", "electron_barrier_eV": 0.05, "hole_barrier_eV": 0.36, "hse06_band_gap_eV": 0.41, "interface_energy_J_per_m2": -0.01, "interface_energy_with_no_reservoir_J_per_m2": 0.97, "values_are": "means over the cells", "cells_without_a_result": 0, "barrier_standard_error_eV": 0.14, "barrier_standard_error_is": "from the 0.14 eV by which such a contact's cells usually scatter", "chemical_potentials_against_the_elements_eV": {"Ga": -0.2, "As": -0.63, "Sb": -0.2, "La": -1.29, "Sn": -0.51}, "cells": [{"contact_face": "(010)", "contact_strains_percent": [0.6, -0.9], "area_angstrom2": 87.2, "formula": "As21Ga40La30Sb26Sn57", "electron_barrier_eV": 0.05, "hole_barrier_eV": 0.36, "interface_energy_J_per_m2": -0.01, "rough_electron_barriers_at_the_semiconductors_upper_and_lower_faces_from_the_field_in_its_middle_eV": [-0.02, 0.12], "k_mesh": [4, 4, 1], "largest_force_eV_per_angstrom": 0.092, "relaxation_settled": true, "thickest_mixed_layer_angstrom": 3.8, "contact_atoms": 87, "contact_atoms_over_3.6_angstrom_from_the_semiconductors": 71, "structure_from_the_learned_potential": {"lattice_angstrom": [[4.176, 8.351, 0.0], [-8.351, 4.176, 0.0], [2.114, 2.836, 55.38]], "species": ["Sn", "Sn", "Sn", "Sn", "Sn", "Sn", "Sn", "Sn", "La", "Sb", "La", "La", "La", "Sn", "Sb", "Sb", "Sb", "Sb", "Sb", "La", "Ga", "Ga", "Ga", "Ga", "Ga", "As", "As", "As", "As", "As", "Ga", "Ga", "Ga", "Ga", "Ga", "Sb", "Sb", "Sb", "Sb", "Sb", "Ga", "Ga", "Ga", "Ga", "Ga", "As", "As", "As", "As", "As", "Ga", "Ga", "Ga", "Ga", "Ga", "Sb", "Sb", "Sb", "Sb", "Sb", "Ga", "Ga", "Ga", "Ga", "Ga", "As", "As", "As", "As", "As", "Ga", "Ga", "Ga", "Ga", "Ga", "Sb", "Sb", "Sb", "Sb", "Sb", "Ga", "Ga", "Ga", "Ga", "Ga", "As", "As", "As", "As", "As", "Ga", "Ga", "Ga", "Ga", "Ga", "Sb", "Sb", "Sb", "Sb", "Sb", "La", "As", "La", "La", "La", "La", "Sn", "Sn", "Sn", "Sn", "Sn", "Sn", "Sn", "Sn", "La", "La", "La", "La", "Sn", "Sn", "Sn", "Sn", "Sn", "Sn", "Sn", "Sn", "Sn", "Sn", "Sn", "Sn", "La", "La", "La", "La", "Sn", "Sn", "Sn", "Sn", "Sn", "Sn", "Sn", "Sn", "La", "La", "La", "La", "Sn", "Sn", "Sn", "Sn", "Sn", "Sn", "Sn", "Sn", "Sn", "Sn", "Sn", "Sn", "La", "La", "La", "La", "Sn", "Sn", "Sn", "Sn", "Sn", "Sn", "Sn", "Sn", "La", "La", "La", "La"], "cartesian_positions_angstrom": [[-4.95, 1.906, -15.224], [0.342, 6.973, -15.167], [-4.149, 9.278, -15.173], [-1.73, 2.869, -15.138], [-6.185, 5.136, -15.205], [3.379, 8.158, -15.162], [-2.932, 6.026, -15.153], [1.196, 3.973, -15.039], [1.293, 9.093, -12.807], [-1.885, 8.119, -13.059], [-2.839, 11.323, -12.824], [-5.074, 7.125, -12.727], [-0.844, 4.977, -12.55], [-3.908, 3.954, -12.887], [0.364, 1.619, -11.266], [1.127, 6.57, -10.538], [-4.406, 10.182, -10.274], [-0.734, 10.389, -10.312], [-3.39, 5.934, -10.266], [-1.96, 2.45, -9.333], [0.366, 4.274, -9.167], [-4.028, 12.495, -8.977], [-0.001, 8.278, -8.756], [-4.004, 8.084, -8.699], [-4.4, 4.179, -8.593], [-6.403, 4.212, -7.272], [2.203, 4.104, -7.405], [2.155, 8.45, -7.387], [-2.191, 4.236, -7.165], [-2.001, 8.305, -7.273], [-2.084, 10.436, -5.925], [-6.285, 6.308, -5.916], [2.114, 6.221, -5.986], [-2.083, 2.123, -5.87], [-2.093, 6.303, -5.852], [-4.176, 2.088, -4.326], [-4.176, 6.264, -4.326], [-4.176, 10.439, -4.326], [0.0, 2.088, -4.326], [0.0, 6.264, -4.326], [-4.176, 4.176, -2.748], [-4.176, 8.351, -2.748], [0.0, 0.0, -2.748], [0.0, 4.176, -2.748], [0.0, 8.351, -2.748], [-6.264, 4.176, -1.374], [2.088, 4.176, -1.374], [2.088, 8.351, -1.374], [-2.088, 4.176, -1.374], [-2.088, 8.351, -1.374], [-2.088, 10.439, 0.0], [-6.264, 6.264, 0.0], [2.088, 6.264, 0.0], [-2.088, 2.088, 0.0], [-2.088, 6.264, 0.0], [-4.176, 2.088, 1.579], [-4.176, 6.264, 1.579], [-4.176, 10.439, 1.579], [0.0, 2.088, 1.579], [0.0, 6.264, 1.579], [-4.176, 4.176, 3.158], [-4.176, 8.351, 3.158], [0.0, 0.0, 3.158], [0.0, 4.176, 3.158], [0.0, 8.351, 3.158], [-6.264, 4.176, 4.531], [2.088, 4.176, 4.531], [2.088, 8.351, 4.531], [-2.088, 4.176, 4.531], [-2.088, 8.351, 4.531], [-2.1, 10.442, 5.894], [-6.256, 6.265, 5.905], [2.066, 6.265, 5.91], [-2.072, 2.088, 5.906], [-2.091, 6.262, 5.911], [-4.181, 2.105, 7.455], [-4.189, 10.411, 7.48], [0.022, 2.09, 7.504], [-4.177, 6.266, 7.506], [-0.017, 6.242, 7.518], [-0.067, 8.382, 9.023], [-8.326, 4.146, 9.04], [-4.136, 4.167, 9.064], [-4.197, 8.349, 9.097], [0.008, 4.155, 9.126], [2.053, 8.433, 10.327], [-6.225, 4.076, 10.426], [-2.082, 4.141, 10.494], [-2.123, 8.389, 10.471], [-6.251, 8.366, 10.544], [-2.003, 6.278, 11.756], [-6.286, 6.085, 11.796], [1.99, 6.526, 11.804], [-2.107, 2.034, 11.857], [-2.114, 10.423, 11.959], [-4.06, 6.199, 13.35], [-0.032, 1.845, 13.523], [-4.223, 11.154, 13.5], [0.004, 9.928, 13.574], [-0.114, 6.344, 13.571], [-6.099, 8.488, 13.808], [-3.637, 3.909, 14.704], [1.23, 7.934, 16.138], [-0.903, 3.729, 16.179], [-2.735, 10.018, 16.213], [-4.942, 5.742, 16.547], [-6.024, 8.928, 17.033], [-8.124, 4.722, 17.028], [-1.811, 6.87, 17.079], [-3.92, 2.573, 17.34], [-4.966, 10.982, 18.88], [-7.105, 6.826, 18.968], [-2.846, 4.752, 19.077], [-0.803, 8.817, 19.11], [-1.819, 1.569, 19.837], [-6.035, 3.654, 19.863], [0.278, 5.747, 19.819], [-3.951, 7.89, 19.847], [-8.102, 4.715, 22.201], [-3.917, 2.634, 22.18], [-6.015, 8.897, 22.202], [-1.836, 6.806, 22.162], [-0.781, 3.666, 22.198], [-4.981, 5.768, 22.196], [1.305, 7.844, 22.198], [-2.888, 9.941, 22.217], [-7.06, 6.812, 24.515], [-2.886, 4.719, 24.479], [-4.973, 10.984, 24.532], [-0.795, 8.9, 24.494], [-1.845, 1.588, 24.692], [-6.015, 3.676, 24.692], [0.237, 5.767, 24.683], [-3.926, 7.845, 24.688], [-8.1, 4.718, 27.105], [-3.927, 2.63, 27.103], [-6.016, 8.89, 27.098], [-1.839, 6.803, 27.105], [1.282, 7.854, 27.104], [-2.877, 9.935, 27.103], [-0.806, 3.681, 27.102], [-4.964, 5.759, 27.107], [-1.845, 1.589, 29.517], [-6.014, 3.672, 29.52], [0.246, 5.763, 29.518], [-3.929, 7.853, 29.517], [-4.972, 10.986, 29.69], [-0.796, 8.896, 29.708], [-7.06, 6.808, 29.69], [-2.884, 4.723, 29.708], [1.294, 7.848, 32.006], [-2.893, 9.94, 32.007], [-0.794, 3.672, 32.005], [-4.979, 5.766, 32.005], [-8.102, 4.716, 32.009], [-3.925, 2.626, 32.027], [-6.012, 8.891, 32.014], [-1.838, 6.805, 32.022], [-1.824, 1.576, 34.361], [-6.026, 3.678, 34.358], [0.258, 5.754, 34.361], [-3.932, 7.85, 34.365], [-4.97, 10.978, 35.182], [-0.796, 8.89, 35.098], [-7.054, 6.8, 35.183], [-2.878, 4.714, 35.094], [-8.108, 4.719, 37.19], [-3.923, 2.63, 37.044], [-6.012, 8.888, 37.175], [-1.846, 6.799, 37.079], [1.264, 7.847, 37.86], [-2.876, 9.952, 37.855], [-0.801, 3.664, 37.849], [-4.958, 5.748, 37.847]]}, "structure_relaxed_in_r2scan": {"lattice_angstrom": [[4.176, 8.351, 0.0], [-8.351, 4.176, 0.0], [2.102, 2.849, 55.543]], "species": ["Sn", "Sn", "Sn", "Sn", "Sn", "Sn", "Sn", "Sn", "La", "Sb", "La", "La", "La", "Sn", "Sb", "Sb", "Sb", "Sb", "Sb", "La", "Ga", "Ga", "Ga", "Ga", "Ga", "As", "As", "As", "As", "As", "Ga", "Ga", "Ga", "Ga", "Ga", "Sb", "Sb", "Sb", "Sb", "Sb", "Ga", "Ga", "Ga", "Ga", "Ga", "As", "As", "As", "As", "As", "Ga", "Ga", "Ga", "Ga", "Ga", "Sb", "Sb", "Sb", "Sb", "Sb", "Ga", "Ga", "Ga", "Ga", "Ga", "As", "As", "As", "As", "As", "Ga", "Ga", "Ga", "Ga", "Ga", "Sb", "Sb", "Sb", "Sb", "Sb", "Ga", "Ga", "Ga", "Ga", "Ga", "As", "As", "As", "As", "As", "Ga", "Ga", "Ga", "Ga", "Ga", "Sb", "Sb", "Sb", "Sb", "Sb", "La", "As", "La", "La", "La", "La", "Sn", "Sn", "Sn", "Sn", "Sn", "Sn", "Sn", "Sn", "La", "La", "La", "La", "Sn", "Sn", "Sn", "Sn", "Sn", "Sn", "Sn", "Sn", "Sn", "Sn", "Sn", "Sn", "La", "La", "La", "La", "Sn", "Sn", "Sn", "Sn", "Sn", "Sn", "Sn", "Sn", "La", "La", "La", "La", "Sn", "Sn", "Sn", "Sn", "Sn", "Sn", "Sn", "Sn", "Sn", "Sn", "Sn", "Sn", "La", "La", "La", "La", "Sn", "Sn", "Sn", "Sn", "Sn", "Sn", "Sn", "Sn", "La", "La", "La", "La"], "cartesian_positions_angstrom": [[-4.961, 1.872, -15.269], [0.362, 6.964, -15.155], [-4.16, 9.259, -15.189], [-1.688, 2.854, -15.175], [-6.214, 5.123, -15.22], [3.389, 8.147, -15.112], [-2.902, 6.039, -15.234], [1.202, 3.959, -14.975], [1.316, 9.127, -12.792], [-1.866, 8.077, -13.13], [-2.834, 11.28, -12.842], [-5.078, 7.068, -12.715], [-0.827, 4.949, -12.535], [-3.903, 3.953, -13.153], [0.338, 1.577, -11.401], [1.151, 6.606, -10.528], [-4.407, 10.19, -10.243], [-0.67, 10.369, -10.284], [-3.342, 5.992, -10.229], [-1.882, 2.444, -9.294], [0.362, 4.356, -9.17], [-4.016, 12.501, -8.99], [0.027, 8.302, -8.705], [-3.991, 8.081, -8.67], [-4.406, 4.202, -8.631], [-6.398, 4.214, -7.274], [2.203, 4.118, -7.404], [2.166, 8.434, -7.348], [-2.264, 4.23, -7.149], [-1.991, 8.309, -7.242], [-2.081, 10.435, -5.924], [-6.285, 6.308, -5.92], [2.119, 6.218, -5.983], [-2.093, 2.131, -5.857], [-2.1, 6.294, -5.848], [-4.176, 2.088, -4.326], [-4.176, 6.264, -4.326], [-4.176, 10.439, -4.326], [0.0, 2.088, -4.326], [0.0, 6.264, -4.326], [-4.176, 4.176, -2.748], [-4.176, 8.351, -2.748], [0.0, 0.0, -2.748], [0.0, 4.176, -2.748], [0.0, 8.351, -2.748], [-6.264, 4.176, -1.374], [2.088, 4.176, -1.374], [2.088, 8.351, -1.374], [-2.088, 4.176, -1.374], [-2.088, 8.351, -1.374], [-2.088, 10.439, 0.0], [-6.264, 6.264, 0.0], [2.088, 6.264, 0.0], [-2.088, 2.088, 0.0], [-2.088, 6.264, 0.0], [-4.176, 2.088, 1.579], [-4.176, 6.264, 1.579], [-4.176, 10.439, 1.579], [0.0, 2.088, 1.579], [0.0, 6.264, 1.579], [-4.176, 4.176, 3.158], [-4.176, 8.351, 3.158], [0.0, 0.0, 3.158], [0.0, 4.176, 3.158], [0.0, 8.351, 3.158], [-6.264, 4.176, 4.531], [2.088, 4.176, 4.531], [2.088, 8.351, 4.531], [-2.088, 4.176, 4.531], [-2.088, 8.351, 4.531], [-2.101, 10.439, 5.894], [-6.261, 6.263, 5.9], [2.068, 6.263, 5.908], [-2.074, 2.086, 5.907], [-2.092, 6.26, 5.909], [-4.183, 2.106, 7.449], [-4.191, 10.4, 7.472], [0.02, 2.09, 7.494], [-4.183, 6.266, 7.487], [-0.016, 6.239, 7.502], [-0.065, 8.376, 9.011], [-8.33, 4.139, 9.022], [-4.142, 4.174, 9.051], [-4.211, 8.334, 9.091], [0.008, 4.156, 9.115], [2.058, 8.423, 10.307], [-6.24, 4.065, 10.402], [-2.088, 4.14, 10.458], [-2.122, 8.371, 10.433], [-6.264, 8.345, 10.521], [-2.001, 6.267, 11.727], [-6.324, 6.053, 11.808], [1.998, 6.492, 11.765], [-2.117, 2.032, 11.84], [-2.133, 10.404, 11.927], [-4.062, 6.188, 13.309], [-0.094, 1.936, 13.53], [-4.225, 11.026, 13.463], [-0.015, 9.931, 13.508], [-0.092, 6.343, 13.503], [-6.116, 8.434, 13.832], [-3.654, 3.901, 14.646], [1.269, 7.985, 16.021], [-0.87, 3.793, 16.132], [-2.788, 10.035, 16.208], [-4.921, 5.745, 16.514], [-6.018, 8.935, 17.016], [-8.108, 4.77, 16.977], [-1.798, 6.911, 17.064], [-3.906, 2.577, 17.264], [-4.958, 11.029, 18.867], [-7.103, 6.835, 18.98], [-2.838, 4.756, 19.06], [-0.789, 8.856, 19.127], [-1.814, 1.58, 19.799], [-6.008, 3.682, 19.794], [0.288, 5.775, 19.767], [-3.943, 7.893, 19.775], [-8.098, 4.728, 22.165], [-3.916, 2.648, 22.16], [-6.009, 8.909, 22.169], [-1.832, 6.824, 22.149], [-0.773, 3.678, 22.195], [-4.981, 5.785, 22.199], [1.312, 7.847, 22.202], [-2.9, 9.947, 22.189], [-7.051, 6.808, 24.527], [-2.888, 4.722, 24.473], [-4.976, 10.983, 24.545], [-0.788, 8.891, 24.483], [-1.839, 1.595, 24.634], [-6.015, 3.668, 24.63], [0.246, 5.762, 24.636], [-3.918, 7.854, 24.644], [-8.102, 4.722, 27.11], [-3.93, 2.636, 27.106], [-6.021, 8.897, 27.109], [-1.837, 6.808, 27.109], [1.286, 7.854, 27.094], [-2.878, 9.941, 27.101], [-0.8, 3.684, 27.1], [-4.973, 5.762, 27.094], [-1.84, 1.589, 29.572], [-6.018, 3.681, 29.58], [0.253, 5.767, 29.575], [-3.934, 7.855, 29.569], [-4.972, 10.986, 29.7], [-0.799, 8.897, 29.691], [-7.062, 6.809, 29.706], [-2.883, 4.724, 29.683], [1.293, 7.855, 32.028], [-2.888, 9.939, 32.026], [-0.8, 3.676, 32.022], [-4.974, 5.766, 32.026], [-8.108, 4.72, 32.038], [-3.928, 2.631, 32.027], [-6.017, 8.893, 32.038], [-1.844, 6.808, 32.027], [-1.838, 1.59, 34.427], [-6.023, 3.674, 34.427], [0.243, 5.766, 34.434], [-3.927, 7.848, 34.436], [-4.977, 10.977, 35.205], [-0.801, 8.902, 35.212], [-7.055, 6.805, 35.215], [-2.884, 4.718, 35.211], [-8.105, 4.718, 37.184], [-3.928, 2.631, 37.142], [-6.017, 8.891, 37.188], [-1.842, 6.805, 37.169], [1.296, 7.848, 37.953], [-2.901, 9.957, 37.964], [-0.785, 3.661, 37.962], [-4.975, 5.758, 37.957]]}}], "notes_on_the_results": {"notes": ["in cell 1 the two interfaces together are rich in the semiconductor's anions, as the search could choose among a face's endings and add atoms; a real contact with fewer to draw on could have another barrier", "at electron barriers under 0.19 eV the Fermi level is inside r²SCAN's own conduction band, whose electrons may hold the barrier up", "in its cell the two crystals have mixed, so the interface isn't abrupt: the barrier there is that of the mixed layer found, and not of the contact's own crystal and face, and the interface energy includes the heat of that reaction, as far as this thin cell and short search let it go", "the search could add or remove atoms at the chemical potentials given, as if from a reservoir, and the interface energy includes what that gained; had the two crystals been their only source, with pure elements left over or the alloy's proportions shifted, the same cells would give 0.97 J/m², or less if those elements reacted in turn", "along (001) this ordered alloy is a stack of pure planes, and the search tried only three of each face's four endings, so which parent compound's layer meets the contact, and a surplus of up to a plane, may come from that limit or from only a slight preference"]}, "run_times": ["structure search with the learned potential PET-MAD (174 atoms): 1,006 s on 16 vCPUs (AMD EPYC).", "r²SCAN relaxation in our DFT code (174 atoms): 507 s on 60 vCPUs (Intel Xeon).", "r²SCAN single point in our DFT code (174 atoms): 1,237 s on 60 vCPUs (AMD EPYC)."]}